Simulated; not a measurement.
{"formula": "Tl3Mg2PaSe6", "space_group": "C2/m", "property": "electric field gradients and quadrupole couplings", "method": {"name": "r²SCAN+rVV10", "program": "dft", "known_error": "In our tests on 74 crystals, 83 quadrupole couplings of various elements lay typically 10% from the measured ones, and within 25% four times in five, though small ones can be far off."}, "notes": ["The gradients are for atoms at rest. Vzz is the tensor's principal value of largest size. A coupling is the size of eQVzz/h, for the isotope's tabulated quadrupole moment Q (Stone, IAEA, INDC(NDS)-0833, 2021). A site's number counts its element's sites in the structure's order. The gradients are calculated with harder PAW data than usual, which can change the gradients at elements other than Pa by about a tenth.", "Spin–orbit coupling is left out, which can move the gradients at and beside Tl and Pa. In our tests it moved some heavy elements' by next to nothing, and Bi's in Bi₂Se₃ by over half.", "The remaining notes are on the crystal's structure and ground state.", "Few compounds of Pa have been made, so a missing competing phase is likelier than usual.", "The gap in r²SCAN+rVV10 is typically 20 to 30% too narrow, by our tests.", "With spin–orbit coupling a gap in r²SCAN+rVV10 is usually too narrow, so it needn't be nearer the real one than the gap without."], "caution": "Some of these results are doubtful; see the notes after them.", "structure": {"cell": {"a": 6.915, "b": 11.98, "c": 8.069, "beta": 106.55}, "sites": [["Tl", "2a", 0, 0, 0], ["Tl", "4g", 0, 0.3334, 0], ["Mg", "4h", 0, 0.1667, 0.5], ["Pa", "2d", 0, 0.5, 0.5], ["Se", "4i", 0.2331, 0, 0.7004], ["Se", "8j", 0.2333, 0.3333, 0.6994]], "relaxed_in": "r²SCAN+rVV10", "starting_structure": "a calculated one from the Alexandria database"}, "values": {"sites": {"Tl1": {"Vzz_1e21_V_per_m2": -7.13, "asymmetry": 0.33}, "Tl2": {"Vzz_1e21_V_per_m2": -7.07, "asymmetry": 0.17}, "Mg": {"Vzz_1e21_V_per_m2": 0.055, "asymmetry": 0.74, "isotope": "25Mg", "quadrupole_coupling_size_MHz": 0.263, "highest_NQR_line_MHz": 0.073}, "Pa": {"Vzz_1e21_V_per_m2": 3.22, "asymmetry": 0.18, "Vzz_axis": "at 50° to its shortest bond (to Se)"}, "Se1": {"Vzz_1e21_V_per_m2": -5.51, "asymmetry": 0.87}, "Se2": {"Vzz_1e21_V_per_m2": -5.56, "asymmetry": 0.81}}}, "ground_state": {"method": "r²SCAN+rVV10", "program": "dft", "energy_above_hull_meV_per_atom": 0, "magnetic_order": "none"}, "notes_on_the_results": {"notes": ["Where the asymmetry is near 1, Vzz's sign and axis say little."]}, "run_times": {"this_property": ["r²SCAN+rVV10 single point with electric field gradients (12 atoms, 120 k-points, 800 eV cutoff): 48 s on 16 vCPUs (Intel Xeon)."]}}